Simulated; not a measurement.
{"formula": "Pd2RhTe6", "space_group": "C2/m", "property": "plasma frequency and Fermi velocity", "method": {"name": "r²SCAN+rVV10", "program": "The DFT code and BoltzTraP2 26.3.1", "known_error": "In our tests on 28 metals, its plasma frequencies missed the measured ones by 13% in the median and were mostly too high, most of all in the magnets Fe and FeSn, at 1.7 and 2.6 times the measured."}, "notes": ["BoltzTraP2 interpolated the bands from 263 irreducible k-points. The sums over the Fermi surface are at 300 K, without spin–orbit coupling. The plasma frequency is Drude's, unscreened. All electrons are taken to have one mean free path λ, which isn't calculated. Correlations that make electrons heavier are left out."], "structure": {"cell": {"a": 11.583, "b": 4.062, "c": 11.966, "beta": 121.07}, "sites": [["Pd", "4i", 0.3324, 0, 0.6673], ["Rh", "2a", 0, 0, 0], ["Te", "4i", 0.1006, 0, 0.4361], ["Te", "4i", 0.2308, 0, 0.225], ["Te", "4i", 0.4373, 0, 0.1025]], "relaxed_in": "r²SCAN+rVV10", "starting_structure": "a calculated one from the Alexandria database"}, "values": {"plasma_frequency_eV": 2.72, "rms_fermi_velocity_1e5_m_per_s": 4.83, "resistivity_times_mean_free_path_1e-16_ohm_m2": 35.9, "lowest_plasma_frequency_eV": 1.7, "highest_plasma_frequency_eV": 3.17, "resistivity_times_mean_free_path_along_best_axis_1e-16_ohm_m2": 28.1, "resistivity_times_mean_free_path_along_worst_axis_1e-16_ohm_m2": 73.7}, "ground_state": {"method": "r²SCAN+rVV10", "program": "dft", "energy_above_hull_meV_per_atom": 68, "magnetic_order": "none"}, "notes_on_the_results": {"notes": ["The plasma frequency is 3.17 eV along b, 3.03 at 7° from [10−1] and 1.70 at 9° from [101], with a root mean square of 2.72. On their own k-mesh, these sums have 0.32 states per eV and atom at the Fermi level.", "The resistivity times λ is 28.1 × 10⁻¹⁶ Ω m² at 3° from [10−1], 29.1 along b and 73.7 at 5° from [101], with a harmonic mean of 35.9.", "The remaining notes are on the crystal's structure and ground state.", "The crystal lies 68 meV per atom above another structure of this formula, one built by analogy with a form of Pd₂AuTe₆, in space group P-31m."]}, "run_times": {"this_property": ["r²SCAN+rVV10 single point with band energies, 3 runs (9 atoms, 240 k-points): from 17 s (bands at 263 k-points) to 45 s (bands at 320 k-points) on 16 vCPUs (Intel Xeon), summing to 82 s.", "BoltzTraP2, band interpolation and Boltzmann transport, 2 runs (9 atoms): 2 s (5 bands, 96 irreducible k-points) and 3 s (6 bands, 263 irreducible k-points) on 4 vCPUs (AMD EPYC).", "Together these used 22 vCPU-minutes."]}}